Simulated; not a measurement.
{"formula": "LiAc3Ti2O9", "space_group": "P-3m1", "property": "relaxed structure and formation energy", "method": {"name": "r²SCAN", "program": "dft", "known_error": "On oxides and halides in our tests, it missed measured formation enthalpies by 0.07 eV per atom and volumes by 1% on average."}, "notes": ["A learned potential took the relaxation's first steps, and DFT finished it. No distortion of lower symmetry was looked for, except any that an order of spins or orbitals brings, so the crystal may be unstable against one.", "The values with spin–orbit coupling rest on a further run, with no atom moved. All the others leave it out.", "The hull is built from a list of measured and predicted phases of these elements, in the same method. Most of those were relaxed by a learned potential and then loosely by DFT, which in a few left the potential's cell as it was.", "In our tests the cohesive energies of 22 transition metals missed by 0.4 eV per atom on average, and a compound carries its elements' errors in proportion.", "A label such as Ac1 counts that element's sites, in the structure's order.", "The formation energy is relative to bcc Li, fcc Ac, ω-Ti (lower in r²SCAN than its usual form) and O₂ molecules.", "Our list of phases has no other structure of this formula, so none was compared.", "Actinium has no stable isotope, so this crystal is radioactive.", "In a wide-gap oxide of Ti, V, Nb, Ta, Mo or W, the gap in r²SCAN is typically 0 to 15% below the measured edge of absorption, by our tests."], "structure": {"cell": {"a": 5.599, "c": 6.893}, "sites": [["Li", "1a", 0, 0, 0], ["Ac", "1b", 0, 0, 0.5], ["Ac", "2d", "1/3", "2/3", 0.159], ["Ti", "2d", "1/3", "2/3", 0.6773], ["O", "3f", 0.5, 0, 0.5], ["O", "6i", 0.1714, 0.8286, 0.8258]], "relaxed_in": "r²SCAN", "before_relaxation": {"source": "a calculated one from the Alexandria database", "space_group": "P-3m1", "cell": {"a": 5.633, "c": 6.936}, "sites": [["Li", "1a", 0, 0, 0], ["Ac", "1b", 0, 0, 0.5], ["Ac", "2d", "1/3", "2/3", 0.1591], ["Ti", "2d", "1/3", "2/3", 0.6774], ["O", "3f", 0.5, 0, 0.5], ["O", "6i", 0.1711, 0.8289, 0.8262]]}}, "values": {"formation_energy_eV_per_atom": -3.515, "energy_above_hull_meV_per_atom": 0, "cohesive_energy_eV_per_atom": 6.65, "band_gap_eV": 3.39, "gap_is_direct": true, "least_direct_gap_eV": 3.39, "density_g_per_cm3": 8.23, "volume_Å3_per_atom": 12.48, "magnetic_order": "none", "formation_energy_with_spin_orbit_eV_per_atom": -3.51, "band_gap_with_spin_orbit_eV": 3.31, "least_direct_gap_with_spin_orbit_eV": 3.31, "dimensions_of_bonding": 3, "is_polar": false, "nearest_neighbours_Å": {"Ti–O": 1.87, "Li–O": 2.05, "Ac–O": 2.78}, "neighbours": {"Li": "6 O at 2.05 Å [LiO₆ octahedron]", "Ac1": "12 O (6 at 2.79 and 6 at 2.80 Å) [AcO₁₂ cuboctahedron]", "Ac2": "12 O (3 at 2.78, 6 at 2.80 and 3 at 2.85 Å) [AcO₁₂ cuboctahedron]", "Ti": "6 O (3 at 1.87 and 3 at 2.03 Å) [TiO₆ octahedron]", "O1": "2 Ti at 2.03 Å (180° apart) and 4 Ac (2 at 2.80 and 2 at 2.85 Å)", "O2": "1 Ti at 1.87 Å, 1 Li at 2.05 Å and 4 Ac (1 at 2.78, 1 at 2.79 and 2 at 2.80 Å)"}, "shortest_distances_of_other_pairs_Å": {"Ac–Ti": 3.32, "Li–Ac": 3.41, "Ac–Ac": 3.91, "Li–Ti": 3.92}, "lowest_mixture_of_other_formulas": [{"formula": "Ac2TiO5", "space_group": "Pnma", "share_of_atoms": 0.8, "formation_energy_eV_per_atom": -3.641, "structure_is_by_analogy": true}, {"formula": "Li2TiO3", "space_group": "C2/c", "share_of_atoms": 0.2, "formation_energy_eV_per_atom": -2.871, "structure_is_from": "the Materials Project"}], "energy_above_that_mixture_meV_per_atom": -29}, "notes_on_the_results": {"notes": ["Through its 6 O, Li shares faces with 8 Ac, and corners with 6 Ti. Through its 12 O, Ac1 shares faces with 2 Li, 6 Ac and 6 Ti, and corners with 12 Ac. Through its 12 O, Ac2 shares faces with 3 Li, 6 Ac and 5 Ti, and corners with 12 Ac. Through its 6 O, Ti shares faces with 8 Ac, and corners with 3 Li and 3 Ti (Ti–O–Ti 180°).", "The relaxed crystal is itself among the listed phases, one from Alexandria.", "No moments survive from a start with parallel spins.", "The band gap is direct, at Γ."]}, "run_times": {"relaxation_and_ground_state": ["The learned potential PET-MAD, first guess at the structure, which DFT may not use (15 atoms): 8 s on 4 vCPUs (AMD EPYC).", "r²SCAN single point, 3 runs (15 atoms): from 7 s (36 k-points) to 37 s (4×4×4 k-mesh, spin-polarised) on 4 vCPUs (Intel Xeon), summing to 73 s.", "r²SCAN relaxation (15 atoms, 4×4×4 k-mesh, 7 steps): 74 s on 4 vCPUs (Intel Xeon).", "r²SCAN single point with band energies, 2 runs (15 atoms, 4×4×4 k-mesh): 12 s (bands at 10 k-points) and 24 s (bands at 38 k-points) on 4 vCPUs (Intel Xeon).", "r²SCAN+SOC single point with band energies (15 atoms, 36 k-points, bands at 8 k-points): 30 s on 16 vCPUs (Intel Xeon).", "Together these used 21 vCPU-minutes."]}}